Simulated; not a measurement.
{"film": "amorphous In–Zn oxide (In:Zn = 1:2)", "defect": "one H in an oxygen vacancy", "method": "Plane-wave PAW DFT in VASP 6.6.1, with the potentials In_d, Ga_d_GW, Zn, O and H, at 450 eV, in a periodic amorphous cell of about 72 metal atoms, made self-consistent at the one k-point (¼, ¼, ¼). Each run begins with a rough one in PBEsol, which in a charged cell gives a BRMIX warning, as it starts from neutral atoms. Every run is a single point at a structure that r²SCAN relaxed in our DFT code, in a cell that a learned potential had quenched. A defect's structure is a minimum from a search about one site. It needn't be the lowest there, nor its charge the stable one. The cell has one defect for about 100 O, and a uniform background cancels any charge. Its O are matched to the perfect film's by the least movement, which also names any vacant site, and a distance from the defect is from the nearest of that site and its H. r²SCAN and LAK are meta-GGAs, and HSE06 is a screened hybrid. A quadrupole coupling, as NMR sees it, is C_Q = eQV_zz/h, where V_zz is the largest principal value in size of the electric field gradient at the nucleus, with the atoms at rest and no spin. η is that tensor's asymmetry, from 0 to 1, and near 1 the sign of C_Q means little. Q is 2.85783 for ²H, −25.58 for ¹⁷O, 772 for ¹¹⁵In, 107 for ⁷¹Ga and 122 for ⁶⁷Zn, in mb (Pyykkö, Mol. Phys. 116, 1328, 2018), the last good to 8%. The cores are frozen, so their polarisation is left out. The atoms described are any H, any hydroxyl's O, the nearest metal to any H on metal and, where electrons are trapped, the nearby metal or pair of metals whose spheres gain most s electrons in r²SCAN. Beside an H, those must also match the metals that hold the electrons in our DFT code. If that leaves no O or no metal, the most changed one is added, which is that within 4 Å whose 1s level the defect moves most, up or down. In, Ga and Zn count as bonded to O within 2.65, 2.35 and 2.5 Å, and to H within 2.45, 2.2 and 2.25, and H to O within 1.3.", "film's_making": "The film is modelled by 7 cubic, periodic and stoichiometric cells of 156 atoms, with no surface and no hydrogen of their own. A learned potential cooled each from a melt, at 10 K/ps from 1,900 to 700 K, at no pressure. 1 more of this film's cells was dropped for beginning to crystallise. r²SCAN relaxed the cells to zero pressure, though a cube keeps a shear stress of about 1 GPa, and aged them: it put a vacancy (neutral, and +2) or a proton at each O, or a hydride beside each metal atom, relaxed, undid that and relaxed again, and kept any form that was over 0.04 eV lower with no O–O or metal–metal bond. A wider search can still find lower ones. A sputtered or ALD film isn't made so, and its structure may differ.", "known_errors": "Against PySCF's r²SCAN with all electrons in 11 small molecules, the gradients at In, Ga and Zn were on average 10 to 12% too small with the usual potentials, and 2 to 4% with semicore ones, which free the next s and p shells. With either they were about 4% too small at O, and 3% too large at H. In four cells of amorphous InGaZnO₄, semicore potentials raised In's by 10%, Ga's by 9% and Zn's by 4%. No value here is corrected for that. In five defects' cells with the usual potentials, a cutoff of 600 eV or four k-points moved an element's in r²SCAN by under 1% on average. No larger cell was tried, and no second code has repeated a film.", "lab_check": "Against seven measured couplings of Zn, Ga and O in crystalline oxides and hydroxides, r²SCAN's median miss was 20%, which misses our bar of 15%, LAK's 20% and HSE06's 18%. r²SCAN's were 20 to 26% too small at three Ga, 43% at the one Zn, and up to 17% too large at three O. With semicore potentials, which we tried afterwards, its median miss was 18%. We found none at In or H, or in a film.", "series": "Quadrupole couplings: single H atoms in oxygen vacancies in amorphous In–Zn oxide (In:Zn = 1:2)", "cell": {"name": "cell 1, site 154", "atoms_with_no_defect": "In24 Zn48 O84", "side_Å": 12.46, "film's_density_g/cm³": 6.17}, "charge": "−1", "hydrogen_is": "H on metal", "metals_about_the_vacant_site_in_the_perfect_film": "In2Zn2", "atoms_within_4_Å_of_the_defect_or_described_below,_by_their_numbers_in_this_cell,_xyz_in_Å": "the vacant site: -0.44 -0.36 0.27; H 155: 0.00 0.00 0.00; Zn 66: 1.05 -1.30 -0.32; O 92: -2.23 0.03 0.76; In 4: 0.88 0.92 1.50; Zn 38: -1.50 -1.93 1.05; In 14: -1.84 0.76 -1.29; O 114: 0.33 -2.44 1.09; O 99: -0.11 0.59 -2.57; O 85: 2.49 -0.51 0.71; O 139: 1.27 2.30 -0.38; O 95: 0.23 -0.12 3.26; O 72: 1.19 -1.89 -2.13; O 84: -0.55 2.49 1.76; Zn 24: -2.53 1.95 1.41; Zn 48: 1.46 1.88 -2.35; Zn 33: -0.48 -1.28 -3.11; O 115: -2.39 -0.99 -2.52; O 113: -3.16 -2.63 0.38; O 126: -1.65 -2.20 3.07; O 125: -1.66 2.90 -1.28; Zn 45: -3.91 -0.90 1.19; Zn 65: -1.93 -0.28 3.59; In 15: 0.48 -2.35 3.24; In 1: -0.23 3.86 0.06; Zn 54: -2.98 -2.61 -1.60; O 80: 2.59 1.93 2.34; In 22: -4.79 1.24 -1.06", "about_this_form": ["A wider search in r²SCAN has since found a lower form at this site and charge.", "In r²SCAN this form's highest filled level lies over the conduction edge or within 0.3 eV of it, so in a larger cell the band may take its electrons.", "Its H is bonded as at charge +1, and metals nearby trap the two further electrons. Except in Ga-rich films with no In, such forms nearly always lie over their site's form at +1 in HSE06, even with the Fermi level at the conduction edge."], "nuclei": [{"nucleus": "²H of atom 155", "is": "an H on metal", "neighbours_(and_how_many_O_each_metal_has)": "Zn at 1.70 Å (3 O), In at 1.97 Å (5 O), In at 2.37 Å (4 O); nearest O at 2.35 and 2.64 Å", "C_Q_MHz": {"r²SCAN": -0.039, "LAK": -0.041, "HSE06": -0.041}, "η": {"r²SCAN": 0.58, "LAK": 0.57, "HSE06": 0.6}}, {"nucleus": "¹⁷O of atom 114", "is": "the most changed O within 4 Å", "neighbours_(and_how_many_O_each_metal_has)": "Zn at 1.91 Å (4 O), Zn at 1.95 Å (3 O), Zn at 1.98 Å (4 O), In at 2.15 Å (6 O)", "from_the_defect_Å": 2.37, "in_the_perfect_film": "Zn at 1.94 Å (4 O), Zn at 1.95 Å (4 O), Zn at 1.96 Å (4 O), In at 2.12 Å (6 O)", "moved_from_there_Å": 0.32, "in_the_perfect_film_in_r²SCAN": {"C_Q_MHz": -2.11, "η": 0.51}, "C_Q_MHz": {"r²SCAN": 2.5, "LAK": 2.43, "HSE06": 2.55}, "η": {"r²SCAN": 0.95, "LAK": 0.92, "HSE06": 1.0}}, {"nucleus": "⁶⁷Zn of atom 66", "is": "the nearest metal to an H on metal", "neighbours": "O at 1.91, 1.94 and 1.95 Å; H at 1.70 Å; nearest metal In at 2.87 Å", "from_the_defect_Å": 1.7, "in_the_perfect_film": "O at 1.91, 1.94, 1.96 and 2.02 Å; nearest metal Zn at 2.80 Å", "moved_from_there_Å": 0.19, "in_the_perfect_film_in_r²SCAN": {"C_Q_MHz": 17.1, "η": 0.98}, "C_Q_MHz": {"r²SCAN": -16.2, "LAK": -16.3, "HSE06": -16.7}, "η": {"r²SCAN": 0.64, "LAK": 0.61, "HSE06": 0.61}}, {"nucleus": "¹¹⁵In of atom 22", "is": "a metal with a share of the trapped electrons", "neighbours": "O at 2.13, 2.14, 2.25 and 2.31 Å; nearest metal In at 3.00 Å", "from_the_defect_Å": 4.82, "in_the_perfect_film": "O at 2.07, 2.14, 2.15, 2.20, 2.25 and 2.60 Å; nearest metal Zn at 2.83 Å", "moved_from_there_Å": 0.43, "s_electrons_gained_in_r²SCAN": 0.14, "in_the_perfect_film_in_r²SCAN": {"C_Q_MHz": 348, "η": 0.42}, "C_Q_MHz": {"r²SCAN": 258, "LAK": 255, "HSE06": 269}, "η": {"r²SCAN": 0.48, "LAK": 0.51, "HSE06": 0.53}}, {"nucleus": "¹¹⁵In of atom 14", "is": "a metal with a share of the trapped electrons", "neighbours": "O at 2.14, 2.16, 2.21 and 2.21 Å; H at 2.37 Å; nearest metal In at 3.00 Å", "from_the_defect_Å": 2.37, "in_the_perfect_film": "O at 2.09, 2.09, 2.13, 2.13 and 2.18 Å; nearest metal Zn at 2.99 Å", "moved_from_there_Å": 0.39, "s_electrons_gained_in_r²SCAN": 0.06, "in_the_perfect_film_in_r²SCAN": {"C_Q_MHz": 200, "η": 0.02}, "C_Q_MHz": {"r²SCAN": 219, "LAK": 213, "HSE06": 226}, "η": {"r²SCAN": 0.13, "LAK": 0.19, "HSE06": 0.16}}], "other_atoms_within_4_Å": {"columns": "the atom (and its neighbours), its distance from the defect in Å, C_Q in MHz in the perfect film in r²SCAN, the same here in r²SCAN, LAK and HSE06, and η here in r²SCAN", "rows": ["O 92 (InZn3, was In2Zn2) 1.89 2.02 3.38 3.23 3.55 0.91", "In 4 (5 O and 1 H, was 6 O) 1.97 -78 -40 -41 -41 0.69", "Zn 38 (4 O) 2.05 -27.8 -27.3 -27.6 -28.4 0.11", "O 99 (InZn3) 2.64 2.09 2.44 2.33 2.51 0.33", "O 85 (InZn3) 2.64 1.92 2.62 2.52 2.70 0.49", "O 139 (In3Zn) 2.65 2.39 3.19 3.07 3.27 0.52", "O 95 (In2Zn2) 3.07 1.32 1.89 1.73 2.02 0.58", "O 72 (InZn3) 3.09 1.85 1.71 1.67 1.71 0.55", "O 84 (In3Zn) 3.09 2.15 -1.88 -1.75 -2.04 0.92", "Zn 24 (4 O, was 5 O) 3.31 -15.5 -17.2 -17.6 -17.8 0.31", "Zn 48 (5 O) 3.34 22.1 17.8 18.3 18.1 0.91", "Zn 33 (4 O) 3.39 28.9 30.6 31.3 30.8 0.36", "O 115 (InZn3) 3.46 1.73 1.58 1.51 1.69 0.93", "O 113 (Zn4) 3.54 -1.78 1.60 1.54 1.63 0.71", "O 126 (In2Zn2) 3.56 -1.82 -1.98 -1.77 -2.21 0.83", "O 125 (In3Zn, was In2Zn) 3.57 3.81 3.31 3.05 3.41 0.19", "Zn 45 (4 O) 3.63 -13.4 21.6 22.0 21.9 0.32", "Zn 65 (5 O) 3.64 -19.7 -23.3 -23.8 -24.1 0.39", "In 15 (6 O) 3.69 313 252 249 265 0.55", "In 1 (6 O) 3.86 90 92 89 -94 0.97", "Zn 54 (4 O) 3.87 16.7 18.6 19.1 18.8 0.41", "O 80 (In2Zn) 3.99 2.62 -2.10 -1.90 2.28 0.96"]}, "run_times": ["r²SCAN ground state, with core levels and field gradients, in VASP, 2 runs (156 atoms): 574 to 585 s each on 16 vCPUs (AMD EPYC).", "LAK ground state, with core levels and field gradients, in VASP (156 atoms): 544 s on 16 vCPUs (Intel Xeon).", "HSE06 ground state, with core levels and field gradients, in VASP (156 atoms): 3,068 s on 16 vCPUs (Intel Xeon)."]}